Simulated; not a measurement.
{"formula": "Cs3Ag2InF9", "space_group": "P-3m1", "property": "magnetic ground state among collinear orders", "method": {"name": "r²SCAN", "program": "dft", "known_error": "On oxides and halides that come out as metals without a U in our tests, it told rightly whether a magnet has a net moment or is an antiferromagnet in 25 of 44, and gave moments to 32 of 38 that have no magnetic order. Its competing phases and elements may have used any of our builds. Put on one zero, their energies agreed within 0.13 meV per atom in nine of ten, but about one magnetic run in fifty ended in another state."}, "notes": ["The moments are spins alone, and a site's is that within a sphere whose radius is about 0.4 of its atom's shortest bond.", "A label such as F1 counts that element's sites, in the structure's order.", "Without a U, r²SCAN can turn an insulating oxide or halide with moments into a metal.", "r²SCAN can give a metal moments that are too large, or that the real one lacks, and can choose the wrong order."], "caution": "Some of these results are doubtful; see the notes after them.", "values": {"magnetic_order": "ferromagnetic", "kind_of_order_is_decided_in_this_method": false, "net_moment_μB_per_formula_unit": 1.0, "magnetisation_T": 0.043, "site_moments_μB": {"Ag": 0.3, "F1": 0.1}, "spin_polarisation_at_fermi_level_percent": -100, "whole_band_gap_of_the_insulating_spin_eV": 3.05, "list_of_orders": [{"order": "parallel spins", "energy_meV_per_magnetic_atom": 0}, {"order": "spins opposed in none of the Ag–Ag pairs at 4.49 Å and all at 6.36 Å", "energy_meV_per_magnetic_atom": 1.9}, {"order": "spins opposed in 1/6 of the Ag–Ag pairs at 4.49 Å and 1/3 at 6.36 Å", "energy_meV_per_magnetic_atom": 16.9}, {"order": "spins opposed in 1/3 of the Ag–Ag pairs at 4.49 Å and 1/3 at 6.36 Å", "energy_meV_per_magnetic_atom": 33}]}, "structure": {"cell": {"a": 6.334, "c": 7.808}, "sites": [["Cs", "1a", 0, 0, 0], ["Cs", "2d", "1/3", "2/3", 0.3177], ["Ag", "2d", "1/3", "2/3", 0.8331], ["In", "1b", 0, 0, 0.5], ["F", "3e", 0.5, 0, 0], ["F", "6i", 0.156, 0.844, 0.6532]], "relaxed_in": "r²SCAN", "starting_structure": "a calculated one from the Alexandria database"}, "ground_state": {"method": "r²SCAN", "program": "dft", "energy_above_hull_meV_per_atom": 14}, "notes_on_the_results": {"notes": ["By their coarse meshes of k-points, the list's energies can be several meV off.", "The polarisation is averaged over about 0.1 eV, and is negative since it favours the minority spin.", "The magnetic order is undecided, since the lowest states are too close to rank with confidence. One of them has opposed spins and no net moment, and the values are for another. The pairs that F bridges at over 140° are Ag–F–Ag at 4.49 Å (180°).", "This is the lowest state found from ten collinear starts. The list's distances and energies, per Ag, are from rougher runs with fewer k-points, on the structure relaxed from parallel spins. With the full k-points, and relaxed only where that promised a gain, the best other state lies 1.1 meV per Ag higher. The list leaves out further states, from +34 up.", "The Ag ions lie on a symmetry axis and, by a rough count from the net moment, may have their d level partly filled, and no run started from a Jahn–Teller distortion that alternates from ion to ion. So r²SCAN could have missed a gap that needs such a distortion, or an order of the orbitals or charges.", "The ground state's Fermi level lies about 0.2 eV below a gap of about 2.5 eV, with 1 hole between them for every 15 atoms. It is a half-metal, with its gap in the majority spin."]}}